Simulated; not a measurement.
{"formula": "Hf2CoSb", "space_group": "P2_1/m", "property": "electric field gradients and quadrupole couplings", "method": {"name": "r²SCAN", "program": "dft", "known_error": "In our tests on 74 crystals, none a known magnet or with a U, 83 quadrupole couplings lay typically 10% from the measured ones, but small ones can be far off, and in four salts with nearly degenerate d orbitals Fe's Mössbauer splittings were mostly 1.6 to 3 times too large."}, "notes": ["The gradients are for atoms at rest. Vzz is the tensor's principal value of largest size. A coupling is the size of eQVzz/h, for the isotope's tabulated quadrupole moment Q (Stone, IAEA, INDC(NDS)-0833, 2021). A site's number counts its element's sites in the structure's order.", "Spin–orbit coupling is left out, which can move the gradients at and beside Hf and Sb. In our tests it moved some heavy elements' by next to nothing, and Bi's in Bi₂Se₃ by over half.", "The gradients are those of the magnetic state, whose order, uneven filling of the orbitals or slight distortion can give a site a gradient or an asymmetry that the structure's symmetry forbids. Where it makes a site's atoms differ, the largest is given. An NQR line leaves out the hyperfine field of that order, which would split it.", "The remaining notes are on the crystal's structure and ground state.", "r²SCAN puts the magnetic metals Cr, Fe and Co too low in energy beside many of their compounds, so one that has been made can seem unstable, most of all where that element is among its competing phases."], "caution": "Some of these results are doubtful; see the notes after them.", "values": {"sites": {"Hf1": {"Vzz_1e21_V_per_m2": 13.4, "asymmetry": 0.15, "isotope": "177Hf", "quadrupole_coupling_size_MHz": 1094, "highest_NQR_line_MHz": 234}, "Hf2": {"Vzz_1e21_V_per_m2": -9.15, "asymmetry": 0.87, "isotope": "177Hf", "quadrupole_coupling_size_MHz": 745, "highest_NQR_line_MHz": 147}, "Co": {"Vzz_1e21_V_per_m2": -4.82, "asymmetry": 0.04, "isotope": "59Co", "quadrupole_coupling_size_MHz": 49.0, "highest_NQR_line_MHz": 10.5}, "Sb": {"Vzz_1e21_V_per_m2": -1.94, "asymmetry": 0.25, "Vzz_axis": "at 46° to its shortest bond (to Co)", "isotope": "121Sb", "quadrupole_coupling_size_MHz": 25.5, "highest_NQR_line_MHz": 7.56}}}, "structure": {"cell": {"a": 5.605, "b": 3.745, "c": 7.705, "beta": 107.06}, "sites": [["Hf", "2e", 0.1639, 0.25, 0.4023], ["Hf", "2e", 0.7621, 0.25, 0.9484], ["Co", "2e", 0.1133, 0.25, 0.7908], ["Sb", "2e", 0.6125, 0.25, 0.2896]], "relaxed_in": "r²SCAN", "starting_structure": "a calculated one from the Alexandria database"}, "ground_state": {"method": "r²SCAN", "program": "dft", "energy_above_hull_meV_per_atom": 102, "magnetic_order": "antiferromagnetic"}, "notes_on_the_results": {"notes": ["By Löwdin's projections, Sb's p orbital along the axis of Vzz holds 1.29 electrons, and the two across it 1.27 each on average. These counts move charge from anions to cations, so they compare only between sites with like neighbours, and to about 0.03 electron. In our tests an imbalance of under 0.2 electron followed the gradient poorly.", "At Hf1, Hf2 and Co, a coarser mesh of k-points may change the gradient by up to a quarter, or by 0.04 × 10²¹ V/m² where it is small.", "Where the asymmetry is near 1, Vzz's sign and axis say little.", "The remaining notes are on the crystal's structure and ground state.", "Only some starts reach its moments, and DFT often gives such a metal moments that the real one lacks, so this one's may not be real."]}, "run_times": {"this_property": ["r²SCAN single point with electric field gradients, 2 runs (16 atoms, spin-polarised): 3.9 min (320 k-points) and 16 min (630 k-points) on 16 vCPUs (Intel Xeon).", "r²SCAN single point (16 atoms, 300 k-points, spin-polarised): 5.0 min on 16 vCPUs (Intel Xeon).", "Together these used 6.5 vCPU-hours."]}}